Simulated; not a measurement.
{"formula": "KCrF4", "space_group": "Cmcm", "property": "a calculation that gave no result", "of": {"calculation": "magnetocrystalline anisotropy", "settings": {"functional": "r2SCAN", "self-consistent": false}}, "method": {"name": "magnetocrystalline anisotropy, for the crystal as relaxed in r²SCAN+U (U = 1 eV on Cr)", "program": "dft"}, "notes": ["The remaining notes are on the crystal's structure and ground state.", "In our tests on five chlorides and bromides, the gap in r²SCAN with a U was up to 1.5 eV too narrow. We have tested no fluoride, whose gap may be several eV too narrow.", "r²SCAN+U can choose the wrong magnetic order, or give one to a crystal that really has none."], "structure": {"cell": {"a": 3.867, "b": 12.294, "c": 7.519}, "sites": [["K", "4c", 0, 0.2697, 0.25], ["Cr", "4a", 0, 0, 0], ["F", "4b", 0, 0.5, 0], ["F", "4c", 0, 0.0374, 0.25], ["F", "8f", 0, 0.1496, 0.5494]], "relaxed_in": "r²SCAN+U (U = 1 eV on Cr)", "starting_structure": "a calculated one from the Open Quantum Materials Database"}, "ground_state": {"method": "r²SCAN+U", "program": "dft", "energy_above_hull_meV_per_atom": 0, "magnetic_order": "antiferromagnetic"}, "notes_on_the_results": {"notes": ["The anisotropy is not settled, since spin–orbit coupling cants the spins or mixes the levels too strongly for second variation to hold. Second variation gives K = 1.02 MJ/m³, which isn't given as a value. Spin–orbit coupling is added to the collinear state by second variation. In r²SCAN the spin moments within atomic spheres are Cr ±2.36, F3 ±0.03 μB. This calculation leaves out the U, so its moments and gap differ from the ground state's. Without spin–orbit coupling, and on a rough k-mesh, the gap is about 2.6 eV. The finest k-mesh has 192 points, with 195 empty bands and a smearing of 0.05 eV."]}, "run_times": {"this_calculation": ["r²SCAN single point with force-theorem magnetic anisotropy, 2 runs (24 atoms, 24 k-points, spin-polarised): 36 s and 69 s (192-point k-mesh for the non-self-consistent bands) on 16 vCPUs.", "pymatgen, Ewald sums of magnetic dipoles: 2 s on 4 vCPUs (Intel Xeon).", "Together these used 28 vCPU-minutes."]}}